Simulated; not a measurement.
{"case": "Ge in place of Si at the interface of ZrSi(001) on Si(111)", "method": "The results below are calculated by density functional theory, and not measured. Each follows the name of its functional. The learned potential PET-MAD relaxed 239 starting structures. From its lowest, r²SCAN in our DFT code (PAW, 500 eV, Gaussian smearing of 0.1 eV) relaxed 12 to 0.02 eV/Å on a shifted 3×3 k-mesh, and gave the listed sites' values on 6×6. The slab has a dipole correction. Its two ends are held, at the distance that PET-MAD's relaxation or else the clean cell gave, unless r²SCAN's stress across it was over 0.3 GPa and so reset that. HSE06, also in our DFT code, ran on the whole cell at r²SCAN's structures. Its value is its difference from r²SCAN on 4×4, added to r²SCAN's. Taking that on 3×3 instead moves the energies and shifts that are given by up to 0.01 eV. For 5 of HSE06's sites our DFT code warned that a state with a gap or unpaired electrons might lie lower, which wasn't pursued. Band edges are the bulk crystal's in the same functional, placed in the cell by the potential at its atoms. For the lower density, only each region's lowest site, and any undistorted rival of a distorted one, were relaxed again by r²SCAN in a wider cell, with spin where they had it and values on 3×3. The meshes leave a change of under about 0.03 eV between the densities unresolved. A site has spin only where a moment is given. Nothing has spin–orbit coupling.", "check_against_measurements": "This method failed its check against measurements: r²SCAN missed 14 segregation and partition energies at silicides and germanides by 0.46 eV (root mean square), against 0.28 eV for guessing zero, though nearly all of those rest on one study each and about half weren't at equilibrium. Its shifts at the lowest site missed 22 measured changes in the effective barrier, mostly at unknown densities of dopant, by 0.26 eV, against 0.29 eV for guessing no change, and had the right sign for only 11 of the 15 that were 0.1 eV or more. No measurement tested the segregation energy from the semiconductor's interior, which site is lowest, the barriers themselves, or any value in HSE06 or at the lower density.", "numerical_checks": "In 24 cases at contacts, r²SCAN single points in VASP came within 0.08 eV of our DFT code's for one segregation energy each and any shift, and a finer k-mesh moved those by up to 0.04 eV. A longer search found no lower site for that energy but for a form of Se in Si that only a dense sheet can take. A slab thinner by a fifth moved four dopants' energies at one contact by up to 0.07 eV from the semiconductor's interior and 0.13 eV from the metal's.", "limits": "This is one ordered interface at 0 K, with one dopant atom in each cell. It has no steps, dislocations, vacancies, clusters or second phases, which can dominate a real sample, and nothing tests whether so much of the dopant would dissolve.", "interface": "Calculated figures here are r²SCAN's, unless another method is named. ZrSi (FeB type, space group Pnma, with a = 7.01, b = 3.79 and c = 5.32 Å before straining) is laid with its (001) face on Si(111), and its [0 1 0] direction along the semiconductor's [1 0 −1]. The semiconductor has r²SCAN's own lattice, and the contact is strained to fit it, by +1.5% along that direction and −4.8% across it. That leaves it under a mean compression of 3.9 GPa, which a relaxed film lacks. That stress raises a dopant's energy inside the contact by about 0.12 eV for each 5 Å³ that it adds, and does the opposite for one that shrinks the crystal. This orientation was picked because it fits a small cell, and needn't be the one in which a real film grows. The Si ends in a plane of 4 Si. The next plane has 2 Zr and 2 Si, and the one over it 2 Zr and 2 Si. The bonds from the semiconductor to the contact, up to 1.2 times the sum of the covalent radii, are 10 Si–Zr of 2.77 to 2.98 Å and 2 Si–Si of 2.37 Å. The slab has 29 Å of the semiconductor under 15 Å of the contact. The contact's far face is held on the strained crystal's sites, and is bare. Hydrogen closes every bond of the semiconductor's far face. The learned potential PET-MAD searched over where each crystal ends and how the two lie, with single atoms of Zr and Si added or removed, and r²SCAN relaxed 3 of its lowest structures. The lowest of those was taken. Short anneals with that potential then found no lower arrangement of the same atoms. The search may have missed a lower structure, and kept only abrupt ones, so any mixing or further reaction of the two crystals is left out. The structure wasn't compared with a measured one.", "definitions": "The segregation energy is that of the cell with Ge on the lowest site found at the interface, less that with it on the lowest found in one side's interior, both in place of Si. It is negative where the dopant prefers the interface, which reaches from about 4.4 Å under the boundary to 4.2 Å over it. The boundary is the height at which Si, below, meets ZrSi. The energies in sites count from that lowest site at the interface. Every cell is neutral and has one dopant, so in an interior too the dopants form a sheet. Its carriers can pass to the other side, 1 to 2 nm away, so that reference isn't a bulk crystal's at a set Fermi level. The shift is the doped cell's barrier for electrons less the clean cell's, from the electrostatic potential at the deep atoms of each side, so that it includes any band bending in the first 1 to 2 nm. The barrier for holes changes by as much the other way. A barrier lies between the Fermi level and a band edge of bulk Si, and is negative where the Fermi level is in that band. Ge was also tried in place of Zr or as an interstitial, with DFT only where the potential put that near the lowest. Sites that replace different atoms are compared at the chemical potentials that the crystals Si and ZrSi set.", "warnings": ["Some of these results are doubtful; see the notes after them."], "dopant_density_in_1e14_per_cm2": 1.95, "segregation_energy_eV": {"from the interior of Si": {"r2SCAN": -0.13, "HSE06": -0.13}, "from the interior of ZrSi": {"r2SCAN": -0.38, "HSE06": -0.37}}, "electron_barrier_shift_eV": {"r2SCAN": -0.01, "HSE06": -0.01}, "lowest_site_at_the_interface": {"relaxed_in": "r2SCAN", "place": "the first atomic layer of Si", "sort": "in place of Si", "height_over_the_boundary_A": -0.7, "neighbours": "3 Si at 2.41 to 2.49 Å and 2 Zr at 2.99 Å", "replaces_atom": 76}, "partition_energy_eV": {"inside ZrSi less inside Si": {"r2SCAN": 0.25, "HSE06": 0.25}}, "barriers_eV": {"r2SCAN": {"clean": {"for electrons": 0.17, "for holes": 0.61}, "doped": {"for electrons": 0.16, "for holes": 0.62}}, "HSE06": {"clean": {"for electrons": 0.29, "for holes": 0.86}, "doped": {"for electrons": 0.28, "for holes": 0.87}}}, "at_a_lower_density_in_r2SCAN": {"dopant_density_in_1e14_per_cm2": 0.49, "segregation_energy_eV": {"from the interior of Si": -0.13, "from the interior of ZrSi": -0.39}, "electron_barrier_shift_eV": 0.0, "neighbours_at_the_interface": "3 Si at 2.42 to 2.50 Å and 2 Zr at 2.99 Å"}, "sites": [{"relaxed_in": "r2SCAN", "place": "the interior of Si", "sort": "in place of Si", "height_over_the_boundary_A": -14.4, "neighbours": "4 Si at 2.39 Å", "replaces_atom": 36, "counts_as_the_interface": false, "energy_eV": {"r2SCAN": 0.13, "HSE06": 0.13}}, {"relaxed_in": "r2SCAN", "place": "the sixth atomic layer of Si", "sort": "in place of Si", "height_over_the_boundary_A": -8.1, "neighbours": "4 Si at 2.38 to 2.39 Å", "replaces_atom": 40, "counts_as_the_interface": false, "energy_eV": {"r2SCAN": 0.13}}, {"relaxed_in": "r2SCAN", "place": "the third atomic layer of Si", "sort": "in place of Si", "height_over_the_boundary_A": -4.2, "neighbours": "4 Si at 2.38 to 2.40 Å", "replaces_atom": 70, "counts_as_the_interface": true, "energy_eV": {"r2SCAN": 0.13}, "electron_barrier_shift_eV": {"r2SCAN": -0.03}}, {"relaxed_in": "r2SCAN", "place": "the third atomic layer of Si", "sort": "in place of Si", "height_over_the_boundary_A": -4.1, "neighbours": "4 Si at 2.38 to 2.39 Å", "replaces_atom": 74, "counts_as_the_interface": true, "energy_eV": {"r2SCAN": 0.13, "HSE06": 0.13}, "electron_barrier_shift_eV": {"r2SCAN": 0.01, "HSE06": 0.01}}, {"relaxed_in": "r2SCAN", "place": "the first atomic layer of Si", "sort": "in place of Si", "height_over_the_boundary_A": -0.7, "neighbours": "3 Si at 2.41 to 2.49 Å and 2 Zr at 2.99 Å", "replaces_atom": 76, "counts_as_the_interface": true, "energy_eV": {"r2SCAN": 0.0, "HSE06": 0.0}, "electron_barrier_shift_eV": {"r2SCAN": -0.01, "HSE06": -0.01}}, {"relaxed_in": "r2SCAN", "place": "the first atomic layer of ZrSi", "sort": "in place of Si", "height_over_the_boundary_A": 1.0, "neighbours": "1 Si at 2.42 Å and 5 Zr at 2.67 to 2.76 Å", "replaces_atom": 90, "counts_as_the_interface": true, "energy_eV": {"r2SCAN": 0.09, "HSE06": 0.11}, "electron_barrier_shift_eV": {"r2SCAN": -0.01, "HSE06": -0.01}}, {"relaxed_in": "r2SCAN", "place": "the interior of ZrSi", "sort": "in place of Si", "height_over_the_boundary_A": 10.2, "neighbours": "2 Si at 2.53 to 2.54 Å and 7 Zr at 2.72 to 2.89 Å", "replaces_atom": 110, "counts_as_the_interface": false, "energy_eV": {"r2SCAN": 0.38, "HSE06": 0.37}}], "change_in_an_electrons_potential_energy": {"about": "In r²SCAN, with the dopant on that lowest site: the median over the other atoms in slices of 4 Å, against the deep atoms of Si.", "height_over_the_boundary_A": [-30, -27, -23, -18, -14, -10, -5, -1, 2, 6, 10, 14], "eV": [0.0, 0.0, 0.0, 0.0, 0.0, 0.0, 0.0, 0.02, 0.01, 0.01, 0.01, 0.01]}, "structures": {"about": "Cartesian positions in Å, both relaxed in r²SCAN. The doped one has the lowest site at the interface, and began from PET-MAD's relaxed structure. Atoms count from 1.", "cell": [[7.6993, 0.0, 0.0], [-3.8496, 6.6678, 0.0], [0.0, 0.0, 60.1854]], "boundary_z": 38.07, "held_atoms": [1, 2, 8, 9, 15, 16, 22, 23, 29, 30, 31, 32, 112, 113, 115, 118, 126, 127, 129, 132], "clean": ["Si -1.916 3.331 7.995", "Si 0.009 4.442 8.755", "Si 0.009 4.442 11.110", "Si 1.934 5.553 11.897", "Si 1.934 5.553 14.253", "Si -3.841 6.664 15.040", "Si -3.841 6.664 17.397", "Si -3.841 6.665 7.995", "Si 1.933 1.108 8.755", "Si 1.934 1.108 11.110", "Si 3.859 2.219 11.897", "Si 3.859 2.219 14.254", "Si -1.916 3.331 15.040", "Si -1.916 3.331 17.398", "Si 1.933 3.331 7.995", "Si 3.858 4.442 8.755", "Si 3.859 4.442 11.110", "Si -1.916 5.553 11.896", "Si -1.916 5.553 14.253", "Si 0.009 6.664 15.040", "Si 0.009 6.664 17.397", "Si 0.009 6.665 7.995", "Si 5.783 1.108 8.755", "Si 5.784 1.108 11.110", "Si 0.009 2.219 11.897", "Si 0.009 2.219 14.254", "Si 1.933 3.331 15.040", "Si 1.934 3.331 17.398", "H -1.916 3.331 6.500", "H -3.841 6.665 6.500", "H 1.933 3.331 6.500", "H 0.009 6.665 6.500", "Si 1.933 1.108 18.183", "Si 1.933 1.108 20.540", "Si 3.858 2.219 21.327", "Si 3.858 2.218 23.684", "Si -1.917 3.331 24.468", "Si -1.916 3.331 26.824", "Si 0.008 4.439 27.613", "Si 0.009 4.434 29.971", "Si 1.933 5.557 30.737", "Si 0.008 4.442 18.184", "Si 0.009 4.442 20.542", "Si 1.933 5.554 21.328", "Si 1.933 5.554 23.686", "Si -3.842 6.665 24.474", "Si -3.841 6.664 26.833", "Si 1.933 1.112 27.616", "Si 1.934 1.115 29.973", "Si 3.858 2.215 30.778", "Si 5.783 1.108 18.183", "Si 5.783 1.108 20.540", "Si 0.008 2.219 21.327", "Si 0.008 2.218 23.684", "Si 1.933 3.331 24.468", "Si 1.934 3.331 26.824", "Si 3.858 4.439 27.613", "Si 3.858 4.434 29.971", "Si -1.916 5.557 30.737", "Si 3.858 4.442 18.184", "Si 3.858 4.442 20.542", "Si -1.917 5.554 21.328", "Si -1.916 5.554 23.686", "Si 0.008 6.665 24.474", "Si 0.009 6.664 26.833", "Si 5.783 1.112 27.616", "Si 5.783 1.115 29.973", "Si 0.008 2.215 30.778", "Si 1.934 5.545 33.088", "Si -3.841 6.654 33.871", "Si 3.858 6.484 36.221", "Si 1.932 1.087 36.908", "Si 3.859 2.236 33.144", "Si -1.916 3.351 33.924", "Si -1.914 3.392 36.276", "Si 0.010 4.307 37.333", "Si -1.916 5.545 33.088", "Si 0.008 6.654 33.871", "Si 0.009 6.484 36.221", "Si 5.782 1.087 36.908", "Si 0.009 2.235 33.144", "Si 1.933 3.351 33.924", "Si 1.936 3.392 36.276", "Si 3.860 4.307 37.333", "Zr 3.857 0.123 38.974", "Zr 1.938 1.122 41.672", "Zr 1.938 4.484 42.959", "Zr 3.860 3.481 40.190", "Si 0.013 5.900 41.677", "Si 1.934 2.015 39.091", "Si 1.937 5.357 40.244", "Si 3.862 2.602 42.882", "Zr 3.863 0.120 44.320", "Si 1.939 2.023 44.358", "Zr 0.008 0.124 38.974", "Zr 5.788 1.122 41.672", "Zr -1.911 4.484 42.959", "Zr 0.011 3.480 40.190", "Si 3.863 5.900 41.677", "Si 5.784 2.015 39.091", "Si -1.913 5.357 40.244", "Si 0.012 2.602 42.882", "Zr 0.014 0.120 44.320", "Si 5.789 2.023 44.358", "Zr 1.936 1.159 47.001", "Zr 1.937 4.498 48.326", "Zr 3.864 3.459 45.633", "Si 0.011 5.931 47.038", "Si 1.940 5.353 45.606", "Si 3.861 2.598 48.275", "Zr 3.861 0.128 49.691", "Zr 1.938 1.181 52.355", "Zr 1.938 4.515 53.685", "Zr 3.864 3.480 50.981", "Si 0.013 5.950 52.400", "Si 1.939 2.020 49.721", "Si 1.937 5.366 50.977", "Si 3.863 2.616 53.641", "Zr 5.785 1.159 47.001", "Zr -1.913 4.498 48.326", "Zr 0.015 3.459 45.633", "Si 3.861 5.931 47.038", "Si -1.910 5.352 45.606", "Si 0.011 2.598 48.275", "Zr 0.012 0.128 49.691", "Zr 5.788 1.181 52.355", "Zr -1.912 4.515 53.685", "Zr 0.015 3.480 50.981", "Si 3.863 5.950 52.400", "Si 5.789 2.020 49.721", "Si -1.913 5.366 50.977", "Si 0.013 2.616 53.641"], "doped": ["Si -1.916 3.331 7.966", "Si 0.009 4.442 8.726", "Si 0.010 4.442 11.081", "Si 1.934 5.554 11.868", "Si 1.934 5.554 14.225", "Si -3.840 6.666 15.011", "Si -3.840 6.666 17.369", "Si -3.841 6.665 7.967", "Si 1.933 1.108 8.726", "Si 1.934 1.108 11.081", "Si 3.859 2.220 11.868", "Si 3.859 2.220 14.225", "Si -1.916 3.332 15.011", "Si -1.915 3.332 17.369", "Si 1.933 3.331 7.966", "Si 3.858 4.442 8.726", "Si 3.859 4.442 11.081", "Si -1.916 5.554 11.868", "Si -1.915 5.554 14.225", "Si 0.009 6.666 15.011", "Si 0.010 6.666 17.369", "Si 0.009 6.665 7.967", "Si 5.783 1.108 8.726", "Si 5.784 1.108 11.081", "Si 0.009 2.220 11.868", "Si 0.010 2.220 14.225", "Si 1.934 3.332 15.011", "Si 1.934 3.332 17.369", "H -1.916 3.331 6.471", "H -3.841 6.665 6.472", "H 1.933 3.331 6.471", "H 0.009 6.665 6.472", "Si 1.934 1.110 18.155", "Si 1.935 1.110 20.512", "Si 3.859 2.221 21.299", "Si 3.860 2.221 23.657", "Si -1.915 3.334 24.440", "Si -1.914 3.334 26.797", "Si 0.010 4.441 27.588", "Si 0.010 4.437 29.946", "Si 1.935 5.561 30.713", "Si 0.009 4.444 18.155", "Si 0.010 4.444 20.513", "Si 1.934 5.556 21.299", "Si 1.934 5.556 23.657", "Si -3.840 6.667 24.444", "Si -3.840 6.667 26.802", "Si 1.933 1.114 27.586", "Si 1.933 1.116 29.943", "Si 3.859 2.217 30.740", "Si 5.784 1.110 18.155", "Si 5.784 1.110 20.512", "Si 0.010 2.221 21.299", "Si 0.010 2.221 23.656", "Si 1.934 3.334 24.440", "Si 1.935 3.334 26.797", "Si 3.860 4.442 27.586", "Si 3.860 4.438 29.944", "Si -1.915 5.560 30.713", "Si 3.859 4.444 18.156", "Si 3.859 4.444 20.514", "Si -1.915 5.556 21.299", "Si -1.915 5.557 23.657", "Si 0.010 6.667 24.446", "Si 0.010 6.667 26.806", "Si 5.785 1.114 27.587", "Si 5.786 1.117 29.943", "Si 0.010 2.217 30.752", "Si 1.935 5.550 33.066", "Si -3.839 6.657 33.853", "Si 3.859 6.488 36.205", "Si 1.931 1.094 36.898", "Si 3.859 2.237 33.102", "Si -1.919 3.351 33.891", "Si -1.939 3.382 36.240", "Ge 0.011 4.304 37.323", "Si -1.914 5.550 33.066", "Si 0.010 6.662 33.846", "Si 0.010 6.523 36.195", "Si 5.785 1.094 36.898", "Si 0.010 2.237 33.120", "Si 1.939 3.352 33.892", "Si 1.962 3.381 36.240", "Si 3.861 4.307 37.316", "Zr 3.857 0.127 38.969", "Zr 1.937 1.121 41.670", "Zr 1.938 4.484 42.957", "Zr 3.860 3.481 40.181", "Si 0.013 5.900 41.674", "Si 1.935 2.010 39.089", "Si 1.935 5.356 40.242", "Si 3.862 2.602 42.878", "Zr 3.863 0.120 44.318", "Si 1.939 2.022 44.357", "Zr 0.007 0.121 38.966", "Zr 5.788 1.121 41.670", "Zr -1.912 4.484 42.957", "Zr 0.011 3.473 40.197", "Si 3.862 5.898 41.672", "Si 5.782 2.011 39.089", "Si -1.911 5.356 40.243", "Si 0.012 2.600 42.882", "Zr 0.013 0.119 44.318", "Si 5.788 2.022 44.357", "Zr 1.935 1.158 47.000", "Zr 1.936 4.498 48.325", "Zr 3.864 3.459 45.631", "Si 0.011 5.931 47.037", "Si 1.939 5.352 45.604", "Si 3.861 2.598 48.274", "Zr 3.861 0.127 49.691", "Zr 1.938 1.181 52.355", "Zr 1.938 4.515 53.685", "Zr 3.864 3.479 50.980", "Si 0.013 5.950 52.400", "Si 1.939 2.019 49.721", "Si 1.937 5.366 50.976", "Si 3.863 2.616 53.641", "Zr 5.785 1.158 47.000", "Zr -1.913 4.498 48.325", "Zr 0.014 3.459 45.631", "Si 3.860 5.930 47.037", "Si -1.910 5.352 45.604", "Si 0.011 2.598 48.274", "Zr 0.012 0.127 49.691", "Zr 5.788 1.181 52.355", "Zr -1.912 4.515 53.685", "Zr 0.014 3.479 50.980", "Si 3.863 5.950 52.400", "Si 5.789 2.019 49.721", "Si -1.913 5.366 50.976", "Si 0.013 2.616 53.641"]}, "notes_on_the_results": {"warnings": ["In r²SCAN the fit leaves ZrSi under a mean pressure of 3.9 GPa, which can move a misfitting dopant's energy there by tenths of an eV from a relaxed film's."]}, "run_times": ["r²SCAN relaxation in our DFT code, 13 runs (132 atoms): 117 to 151 s each on 16 vCPUs (AMD EPYC).", "search of the dopant's sites with the learned potential PET-MAD (132 atoms): 530 s on 16 vCPUs (AMD EPYC).", "r²SCAN single point in our DFT code, 24 runs (132 atoms): 79 to 339 s each on 16 vCPUs (AMD EPYC).", "HSE06 single point in our DFT code, 12 runs (132 atoms): 144 to 271 s each on 32 vCPUs (AMD EPYC).", "r²SCAN relaxation in our DFT code, 4 runs (528 atoms): 483 to 631 s each on 60 vCPUs (Intel Xeon).", "r²SCAN single point in our DFT code, 4 runs (528 atoms): 423 to 607 s each on 60 vCPUs (Intel Xeon).", "r²SCAN band edges of a bulk crystal in our DFT code, 2 runs (2 atoms): 5 s each on 16 vCPUs (AMD EPYC).", "HSE06 band edges of a bulk crystal in our DFT code (2 atoms): 7 s on 16 vCPUs (AMD EPYC)."]}